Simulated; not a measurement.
{"formula": "WCr3B2", "space_group": "Fmm2", "property": "altermagnetism and spin splitting", "method": {"name": "r²SCAN", "program": "The DFT code and BoltzTraP2 26.3.1", "known_error": "Its classing of a given order agreed with a second analysis for all 137 antiferromagnets in our tests, and r²SCAN overstated the largest splitting by 40% in the one metal that we set against photoemission (Yang et al., arXiv:2405.12575)."}, "notes": ["The remaining notes are on the crystal's structure and ground state.", "r²SCAN puts the magnetic metals Cr, Fe and Co too low in energy beside many of their compounds, so one that has been made can seem unstable, most of all where that element is among its competing phases.", "r²SCAN can give a metal moments that are too large, or that the real one lacks, and can choose the wrong order."], "values": {"is_altermagnet": true, "largest_spin_moment_within_a_sphere_μB": 1.06, "wave_type": "d", "mean_splitting_in_the_top_1_eV_of_filled_states_eV": 0.032, "mean_splitting_in_the_bottom_1_eV_of_empty_states_eV": 0.037, "largest_splitting_in_those_filled_states_eV": 0.15, "largest_spin_polarisation_of_a_current_percent": null, "is_clearly_below_other_sorts_of_order": false, "best_other_order_less_best_altermagnet_meV_per_magnetic_atom": -4.9}, "structure": {"cell": {"a": 4.396, "b": 7.476, "c": 7.443}, "sites": [["W", "4a", 0, 0, 0], ["Cr", "4a", 0, 0, 0.3335], ["Cr", "8c", 0, 0.1702, 0.6614], ["B", "8b", 0.25, 0.25, 0.4088]], "relaxed_in": "r²SCAN", "starting_structure": "a calculated one from the Open Quantum Materials Database"}, "ground_state": {"method": "r²SCAN", "program": "dft", "energy_above_hull_meV_per_atom": 106, "magnetic_order": "antiferromagnetic"}, "notes_on_the_results": {"notes": ["In the calculated order, spins are opposed in all of the Cr2–Cr2 pairs at 2.50 Å and in all at 2.54 Å. An element's sites are numbered as they come in the structure. The real crystal's pattern can be another.", "It is an altermagnet, of d-wave type. No translation or inversion takes one spin's atoms to the other's, but a twofold rotation does. So the two spins' bands are split, with a sign that changes across two surfaces through Γ. Of the orders that were searched, the best that isn't an altermagnet lies 6 meV per magnetic atom higher. That compares the best order of each sort on the structure and k-points of the search's rougher runs, and so leaves out what each gains by relaxing. An order that alternates from cell to cell is no altermagnet. For each of the 4 distinct ways to double the cell, the one that is most like this order was also run, with no atom moved from this order's own relaxed structure. The lowest of those, which alternates across the (001) planes, lies 4.9 meV per magnetic atom lower. The energy that is given for the best other order counts the lowest of the doubled cells too.", "The splittings leave out spin–orbit coupling, and are between each band and the same band of the other spin at its k-point. A mean splitting is over a mesh of 1,009 k-points that is skewed to keep off the planes where symmetry allows no splitting. The largest splitting found in the top 1 eV of the filled states is 0.15 eV, between −0.31 and −0.16 eV from the Fermi level, at a point near k = (0.1, 0.54, 0.55). Bands are paired in order of energy, which understates a splitting where they cross. By BoltzTraP2, at 300 K and with one relaxation time for both spins, a current is polarised by 1% at most, which is less than the k-mesh resolves. Here k is in the reciprocal axes of the conventional cell."]}, "run_times": {"this_property": ["r²SCAN single point with band energies (6 atoms, 1,372 k-points, bands at 504 k-points, spin-polarised): 30 s on 16 vCPUs (AMD EPYC).", "BoltzTraP2, band interpolation and Boltzmann transport for one spin (6 atoms, 6 bands, 904 irreducible k-points): 6 s on 16 vCPUs (Intel Xeon).", "r²SCAN single point (6 atoms, 768 k-points, spin-polarised): 32 s on 4 vCPUs (AMD EPYC).", "r²SCAN single point, 7 runs (12 atoms, 384 k-points, spin-polarised): 17 to 46 s each on 16 vCPUs (AMD EPYC), summing to 2.9 min.", "Together these used 58 vCPU-minutes."]}}